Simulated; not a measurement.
{"formula": "BaPdSn3", "space_group": "I4mm", "property": "core-level shift in X-ray photoemission", "of": {"line": "Ba 3d", "reference": "barium, in space group 229"}, "method": {"name": "r²SCAN without spin–orbit coupling, with a core electron lifted to the Fermi level on one atom in a supercell of 40 atoms, and the valence electrons relaxed (ΔSCF). Our own script subtracts the reference crystal's result", "program": "VASP 6.6.1", "known_error": "In our tests on 43 lines of metals it missed the measured shifts by 0.3 eV on average, and Pd's and Pt's in intermetallics were about 0.6 too high."}, "notes": ["A positive shift is a higher binding energy than the reference's. The initial-state part is from the level's depth in the ground state, and the screening part is positive where the hole is screened less well than in the reference. Satellites, vibrations and surfaces are left out.", "The level's depth is from the crystal's own cell, and the screening part from two runs of the supercell with the same settings, with the hole and without. There the hole's atom is a species of its own, and the others may have softer PAW files.", "The reference was calculated at its measured structure."], "structure": {"cell": {"a": 4.934, "c": 11.219}, "sites": [["Ba", "2a", 0, 0, 0], ["Pd", "2a", 0, 0, 0.3501], ["Sn", "2a", 0, 0, 0.588], ["Sn", "4b", 0, 0.5, 0.2504]], "relaxed_in": "r²SCAN", "starting_structure": "a calculated one from the Materials Project"}, "values": {"binding_energy_from_the_fermi_level_eV": 780.13, "binding_energy_shift_eV": -0.37, "initial_state_part_eV": -0.9, "screening_part_eV": 0.53, "counted_from": "the Fermi level", "reference_counted_from": "the Fermi level"}, "ground_state": {"method": "r²SCAN", "program": "our DFT code", "energy_above_hull_meV_per_atom": 0, "magnetic_order": "none"}, "run_times": {"this_property": ["VASP, r²SCAN ground state with its core levels, 2 runs: 29 s (1 atom, 15×15×15 k-mesh) and 60 s (5 atoms, 600 k-points) on 16 vCPUs.", "VASP, r²SCAN ΔSCF core-level binding energy from a ground state and a core-hole run, 2 runs: 5.5 min (40 atoms, 32 k-points) and 5.8 min (27 atoms, 3×3×3 k-mesh) on 16 vCPUs (AMD EPYC).", "Together these used 3.4 vCPU-hours.", "Its runs, timed or not, include those on its reference."]}}